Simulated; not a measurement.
{"formula": "BaAu2GeSe4", "space_group": "I222", "property": "refractive index and optical absorption", "method": {"name": "r²SCAN+rVV10 by independent particles, moved to HSE06's gap, without excitons, local fields, phonons or spin–orbit coupling", "program": "dft", "known_error": "In our tests on 54 crystals with direct gaps over 1.2 eV, it missed the refractive index measured below the gap by 3% on average, while Abbe numbers were about a quarter too high, and absorption near the edge was often only half the measured."}, "notes": ["If p, d or f levels of Au form a band edge, spin–orbit coupling mixes them, which can brighten a weak or forbidden transition, though not one that parity forbids, and can shrink the spread between polarisations.", "The onsets share the error of HSE06's gap. In our tests on 150 semiconductors to which it gave 1 to 4 eV, HSE06 missed the measured gap by 0.3 eV on average, and was up to about 1 eV too narrow in ionic ones.", "Coordinates of k are in the reciprocal axes of the conventional cell."], "caution": "Some of these results are doubtful; see the notes after them.", "values": {"refractive_index_at_long_wavelengths": 2.75, "electronic_permittivity": 7.57, "refractive_index_at_589_nm": 3.15, "refractive_index_at_589_nm_by_polarisation": {"along a": 3.23, "along b": 3.29, "along c": 2.92}, "birefringence_at_long_wavelengths": 0.229, "birefringence_at_589_nm": 0.369, "abbe_number": null, "onset_of_direct_absorption_at_1_per_μm_eV": 2.16, "onset_above_band_gap_eV": 1.12, "onset_of_direct_absorption_at_10_per_μm_eV": 2.68, "direct_absorption_at_589_nm_per_μm": 0.8, "efficiency_of_an_ideal_solar_cell_0.5_μm_thick_by_direct_absorption_percent": 12.1}, "structure": {"cell": {"a": 6.685, "b": 7.936, "c": 8.295}, "sites": [["Ba", "2a", 0, 0, 0], ["Au", "4j", 0, 0.5, 0.1761], ["Ge", "2c", 0, 0, 0.5], ["Se", "8k", 0.2, 0.1769, 0.6668]], "relaxed_in": "r²SCAN+rVV10", "starting_structure": "a calculated one, made by putting other elements into a structure from the Materials Project or the Crystallography Open Database and relaxing it with the learned potential PET-OMat"}, "ground_state": {"method": "r²SCAN+rVV10", "program": "dft", "energy_above_hull_meV_per_atom": 12, "magnetic_order": "none"}, "notes_on_the_results": {"notes": ["Every transition is moved up by 0.43 eV, which makes the least direct gap 1.04 eV, as in HSE06. That is also its band gap.", "The transition across r²SCAN+rVV10's least direct gap, at the zone-boundary point k = (0, 0, 1), is weak: its Kane energy 2|p|²/m is 0.06 eV, as a mean over polarisations (0.00 along a, 0.00 along b and 0.18 along c). The first transition at that point whose mean Kane energy is 1 eV or more lies 1.67 eV higher.", "Direct absorption that is under 1 per μm, but can still matter in a thick piece, begins at the least direct gap of 1.04 eV.", "Some polarisation reaches 1 per μm at 2.10 eV, and at 2.20 eV all of them do, a spread of 0.10 eV. By axis, it is first reached at 2.10 eV along a, 2.20 eV along b and 2.15 eV along c.", "Up to 8 eV, the mean ε₂, smoothed, has peaks of 9.0 at 3.6 eV, 8.7 at 4.7 eV and 9.1 at 5.9 eV.", "Light of 589 nm lies above the direct gap, so the index there is the real part of a complex one, which we haven't tested and which can change fast with the wavelength. The mean index rises by 0.2946 from 656 to 486 nm, for an Abbe number of 7.3, which doesn't count, since the crystal absorbs at or near those wavelengths.", "Sunlight (AM1.5G) offers 46.0 mA/cm² above the band gap of 1.04 eV, of which a film 500 nm thick on a mirror, with no reflection at its front, absorbs 18.2. With only the radiative loss of a perfect absorber with that gap, a film's efficiency would be 12.1%.", "The remaining notes are on the crystal's structure and ground state.", "At its size, the gap in r²SCAN+rVV10 is typically 20 to 40% too narrow, by our tests, and can be under half the real one."]}, "run_times": {"this_property": ["HSE06 single point with band energies (8 atoms, 4×4×4 k-mesh, bands at 1 k-point): 37 s on 16 vCPUs (AMD EPYC).", "r²SCAN+rVV10 single point with independent-particle optics, 2 runs (8 atoms, 144 k-points): 40 s (1 k-point for the optics, 18 empty bands) and 9.4 min (45 empty bands) on 4 vCPUs (AMD EPYC).", "Together these used 50 vCPU-minutes."]}}